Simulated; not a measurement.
{"material": "amorphous Si₈₄Al₁₆ oxynitride with 62% N", "family": "silicate glasses and oxynitrides", "design": {"base": "Si", "second": "Al", "second_percent": 16, "third": null, "third_percent": 0, "fourth": null, "fourth_percent": 0, "nitrogen": 62}, "nominal_atomic_percent": {"Al": 6.49, "N": 36.85, "O": 22.59, "Si": 34.07}, "method": "One cell of this glass, which learned potentials quenched from the melt and DFT then relaxed. One cell's values scatter about the glass's. Springs kept the hot anions from pairing. So fast a quench leaves more disorder than a real glass has, and the composition may really crystallise or unmix. VASP then calculated the cells in r²SCAN+rVV10 at one k-point, without spin. A cell counts as relaxed if no force is over 0.15 eV/Å. A learned potential proposes how the ions follow a strain or a field, and directions in which it slides are pinned. That can leave one cell's modulus a fifth too high. The moduli are Voigt's averages, an upper bound. Neighbours are counted within 1.32 times the cation's usual distance to its three nearest anions, and their means are over the cations. The mean bond length averages each kind of bond's median. The formation energy is from the elements' crystals and molecules, whose runs had their own cutoff and k-meshes, with no correction. The electrons' responses are plain r²SCAN's. The spectrum is of independent electrons on a finer mesh, with the empty bands raised by HSE06's shift. Tauc's line is fitted where α is 30,000 to 200,000 per cm, and no gap is given where it ends well below the cells' lowest transitions. The index is at 633 nm, from ε∞ in a finite field, with that spectrum's dispersion.", "check_against_measurements": {"summary": "Against measurements on dense films and bulk glasses of oxides and oxynitrides, this method's mean error, and its root-mean-square error in a change, were: density 1% low and 5% (45 cases); Young's modulus 18% low and 21% (29 cases); index 1% high and 3% (34 cases); dielectric constant κ 3% low and 37% (76 cases); Tauc gap 13% low and 23% (31 cases, and 1 with no value). Over amorphous materials of all sorts, they were 1% high and 2% for 50 bond lengths, and 1% high and 13% for 53 coordination numbers. No formation energy or thermal conductivity was compared.", "properties": {"density": {"bar": "met", "least_change_taken_as_resolved": "12%"}, "Young's modulus": {"bar": "missed, with an error in a change of 21% (23% among films), against a bar of 11% and 64% for predicting no change", "least_change_taken_as_resolved": "26%"}, "refractive index": {"bar": "missed, with an error in a change of 4.1% among films, against a bar of 3.5% and 19% for predicting no change", "least_change_taken_as_resolved": "7%"}, "dielectric constant κ": {"bar": "missed, with an error in a change of 37% (45% among films), against a bar of 15% and 90% for predicting no change", "least_change_taken_as_resolved": "57%"}, "Tauc gap": {"bar": "missed, with an error in a change of 23%, against a bar of 9% and 39% for predicting no change", "least_change_taken_as_resolved": "26%"}, "mean bond length": {"bar": "missed, with an error in a change of 2.7% among films, against a bar of 2% and 22% for predicting no change", "least_change_taken_as_resolved": "4%"}, "mean coordination number": {"bar": "missed, with an error in a change of 13% (15% among films), against a bar of 10% and 69% for predicting no change", "least_change_taken_as_resolved": "17%"}}}, "atoms_in_the_cell": {"Al": 6, "N": 36, "O": 21, "Si": 33}, "density_g_per_cm3": 3.106, "youngs_modulus_gpa": 229.391, "mean_coordination": 4.077, "mean_bond_length_angstrom": 1.736, "formation_energy_ev_per_atom": -1.751, "static_dielectric_constant": 8.367, "refractive_index": 1.909, "tauc_gap_ev": 5.319, "bulk_modulus_gpa": 155.006, "shear_modulus_gpa": 91.511, "electronic_dielectric_constant": 3.564, "hse06_gap_between_levels_at_gamma_ev": 4.86, "failures": [], "structure_from_the_learned_potential": {"cubic_cell_side_angstrom": 10.11, "positions_angstrom": {"Al": [[0.29, 1.711, 5.902], [8.824, 8.577, 2.788], [4.817, 7.12, 0.106], [3.048, 6.004, 4.781], [8.655, 3.441, 7.845], [9.269, 4.388, 5.331]], "N": [[1.689, 7.59, 0.822], [5.86, 9.412, 3.549], [4.094, 7.516, 5.331], [0.375, 5.082, 1.309], [3.544, 6.881, 8.938], [3.345, 9.538, 0.246], [9.835, 7.525, 6.619], [8.478, 8.872, 4.567], [2.025, 2.562, 6.188], [8.663, 10.103, 1.774], [10.044, 0.307, 7.013], [5.13, 0.92, 1.596], [3.92, 0.199, 6.23], [4.651, 2.736, 7.067], [8.756, 2.725, 6.041], [1.224, 9.809, 2.157], [1.821, 8.865, 8.145], [6.67, 0.605, 6.07], [3.243, 9.594, 3.429], [7.474, 2.575, 1.193], [1.628, 9.041, 5.239], [6.159, 8.602, 0.461], [4.873, 3.051, 10.004], [6.314, 3.56, 5.191], [7.572, 1.384, 3.867], [9.795, 2.348, 1.912], [2.157, 5.763, 6.487], [8.533, 5.942, 4.738], [5.764, 5.574, 0.218], [5.159, 3.65, 2.311], [7.021, 4.263, 7.869], [0.047, 4.538, 7.11], [0.789, 1.336, 4.181], [0.572, 0.46, 9.775], [5.33, 0.689, 8.771], [4.969, 5.636, 7.0]], "O": [[6.926, 7.384, 6.037], [3.189, 5.115, 0.996], [3.901, 4.475, 4.68], [5.957, 5.693, 3.719], [8.471, 4.595, 9.839], [2.777, 4.255, 8.287], [8.088, 4.807, 2.357], [8.996, 7.568, 0.542], [8.287, 9.449, 8.887], [5.386, 8.517, 7.497], [4.284, 1.786, 4.266], [4.365, 7.683, 1.87], [8.827, 2.002, 8.762], [10.011, 7.357, 2.792], [2.827, 1.528, 8.73], [7.281, 7.398, 2.598], [7.405, 6.867, 8.816], [0.271, 3.933, 4.123], [2.218, 5.951, 3.259], [2.109, 3.298, 2.482], [0.866, 6.465, 8.788]], "Si": [[4.63, 0.54, 3.219], [8.942, 3.974, 1.217], [3.457, 5.686, 7.778], [1.946, 4.892, 2.059], [9.397, 0.532, 8.572], [1.779, 4.017, 6.972], [5.423, 0.008, 7.154], [2.163, 0.121, 9.186], [4.644, 4.45, 0.855], [7.293, 2.154, 5.368], [5.81, 2.467, 1.259], [5.046, 10.017, 0.16], [3.637, 1.91, 5.872], [4.365, 2.155, 8.681], [0.789, 2.728, 3.229], [5.887, 8.256, 2.272], [7.175, 9.942, 4.583], [7.53, 5.883, 3.386], [5.746, 4.089, 6.77], [0.194, 6.81, 1.311], [7.793, 8.165, 9.719], [0.751, 8.973, 6.744], [2.603, 8.816, 1.668], [7.065, 5.295, 9.238], [5.383, 7.24, 6.437], [3.356, 9.013, 5.215], [8.19, 1.547, 2.298], [0.558, 6.185, 7.232], [5.283, 4.193, 3.914], [8.476, 7.448, 5.529], [0.086, 0.578, 1.263], [1.525, 10.023, 3.807], [2.021, 7.526, 9.25]]}}, "structure_relaxed_by_dft": {"cubic_cell_side_angstrom": 10.103, "positions_angstrom": {"Al": [[0.285, 1.712, 5.9], [8.821, 8.568, 2.777], [4.824, 7.121, 0.1], [3.055, 6.006, 4.785], [8.647, 3.446, 7.875], [9.245, 4.382, 5.339]], "N": [[1.688, 7.59, 0.819], [5.859, 9.397, 3.549], [4.093, 7.511, 5.338], [0.375, 5.076, 1.317], [3.548, 6.881, 8.931], [3.344, 9.539, 0.235], [9.824, 7.519, 6.619], [8.481, 8.867, 4.556], [2.014, 2.566, 6.179], [8.66, 10.088, 1.76], [10.027, 0.307, 7.005], [5.135, 0.906, 1.602], [3.919, 0.203, 6.229], [4.653, 2.735, 7.054], [8.752, 2.72, 6.061], [1.244, 9.836, 2.143], [1.82, 8.858, 8.134], [6.667, 0.604, 6.062], [3.241, 9.583, 3.432], [7.464, 2.577, 1.198], [1.624, 9.035, 5.238], [6.176, 8.593, 0.455], [4.851, 3.052, 10.008], [6.324, 3.562, 5.178], [7.584, 1.381, 3.866], [9.789, 2.342, 1.888], [2.15, 5.758, 6.485], [8.522, 5.937, 4.736], [5.765, 5.572, 0.217], [5.148, 3.645, 2.315], [7.015, 4.262, 7.858], [0.043, 4.533, 7.121], [0.764, 1.327, 4.18], [0.571, 0.454, 9.754], [5.329, 0.701, 8.764], [4.974, 5.636, 7.003]], "O": [[6.921, 7.397, 6.023], [3.185, 5.117, 1.013], [3.901, 4.47, 4.702], [5.941, 5.699, 3.703], [8.474, 4.571, 9.815], [2.787, 4.244, 8.275], [8.068, 4.803, 2.345], [8.992, 7.551, 0.539], [8.284, 9.435, 8.876], [5.392, 8.515, 7.504], [4.276, 1.785, 4.259], [4.379, 7.679, 1.856], [8.814, 1.999, 8.776], [10.024, 7.367, 2.788], [2.824, 1.533, 8.714], [7.29, 7.39, 2.586], [7.411, 6.858, 8.798], [0.214, 3.914, 4.105], [2.214, 5.947, 3.272], [2.104, 3.289, 2.505], [0.867, 6.46, 8.787]], "Si": [[4.629, 0.531, 3.223], [8.936, 3.965, 1.217], [3.46, 5.686, 7.774], [1.943, 4.88, 2.075], [9.387, 0.529, 8.562], [1.772, 4.016, 6.967], [5.422, 0.013, 7.154], [2.162, 0.123, 9.169], [4.639, 4.455, 0.864], [7.302, 2.15, 5.367], [5.797, 2.461, 1.262], [5.043, 10.014, 0.155], [3.63, 1.913, 5.867], [4.358, 2.169, 8.669], [0.771, 2.712, 3.226], [5.894, 8.248, 2.268], [7.174, 9.93, 4.582], [7.52, 5.875, 3.382], [5.743, 4.088, 6.757], [0.201, 6.804, 1.306], [7.787, 8.155, 9.713], [0.746, 8.967, 6.739], [2.592, 8.824, 1.653], [7.059, 5.289, 9.226], [5.382, 7.239, 6.443], [3.352, 9.005, 5.221], [8.182, 1.538, 2.289], [0.552, 6.178, 7.233], [5.277, 4.191, 3.917], [8.473, 7.449, 5.519], [0.086, 0.581, 1.249], [1.518, 10.015, 3.805], [2.024, 7.524, 9.243]]}}, "run_times": ["melt and quench on the learned potential PET-MAD-S 1.6 (with VASP's single points, to correct its pressure), 6 runs (96 to 101 atoms): 4,574 to 8,436 s each on 4 vCPUs (AMD EPYC).", "r²SCAN+rVV10 relaxation in VASP, 6 runs (96 to 101 atoms): 129 to 412 s each on 16 vCPUs (AMD EPYC).", "r²SCAN response to a field in VASP, 4 runs (96 to 101 atoms): 693 to 919 s each on 16 vCPUs (AMD EPYC, Intel Xeon).", "r²SCAN+rVV10 force constants in VASP, 4 runs (96 to 101 atoms): 460 to 746 s each on 16 vCPUs (AMD EPYC).", "r²SCAN+rVV10 elastic constants in VASP, 6 runs (96 to 101 atoms): 536 to 1,148 s each on 16 vCPUs (AMD EPYC, Intel Xeon).", "HSE06 levels in VASP, 4 runs (96 to 101 atoms): 107 to 269 s each on 16 vCPUs (AMD EPYC).", "r²SCAN optical spectrum in VASP, 4 runs (96 to 101 atoms): 313 to 929 s each on 16 vCPUs (AMD EPYC, Intel Xeon)."]}